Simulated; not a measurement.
{"formula": "Ce5Zr2O12", "space_group": "C2/m", "property": "electric field gradients and quadrupole couplings", "method": {"name": "r²SCAN+U (U = 1 eV on Ce)", "program": "dft", "known_error": "In our tests on 74 crystals, none a known magnet or with a U, 83 quadrupole couplings lay typically 10% from the measured ones, but small ones can be far off, and in four salts with nearly degenerate d orbitals Fe's Mössbauer splittings were mostly 1.6 to 3 times too large."}, "notes": ["The gradients are for atoms at rest. Vzz is the tensor's principal value of largest size. A coupling is the size of eQVzz/h, for the isotope's tabulated quadrupole moment Q (Stone, IAEA, INDC(NDS)-0833, 2021). A site's number counts its element's sites in the structure's order.", "Spin–orbit coupling is left out, which can move the gradients at and beside Ce. In our tests it moved some heavy elements' by next to nothing, and Bi's in Bi₂Se₃ by over half.", "The remaining notes are on the crystal's structure and ground state.", "r²SCAN+U can choose the wrong magnetic order, or give one to a crystal that really has none."], "caution": "Some of these results are doubtful; see the notes after them.", "structure": {"cell": {"a": 12.896, "b": 6.223, "c": 7.566, "beta": 106.95}, "sites": [["Ce", "2a", 0, 0, 0], ["Ce", "4i", 0.3036, 0, 0.1402], ["Ce", "4i", 0.3039, 0, 0.6641], ["Zr", "4h", 0, 0.2437, 0.5], ["O", "4i", 0.002, 0, 0.316], ["O", "4i", 0.4981, 0, 0.6865], ["O", "8j", 0.1557, 0.2487, 0.0726], ["O", "8j", 0.1675, 0.2718, 0.5882]], "relaxed_in": "r²SCAN+U (U = 1 eV on Ce)", "starting_structure": "a calculated one from the Alexandria database"}, "values": {"sites": {"Ce1": {"Vzz_1e21_V_per_m2": null}, "Ce2": {"Vzz_1e21_V_per_m2": null}, "Ce3": {"Vzz_1e21_V_per_m2": null}, "Zr": {"Vzz_1e21_V_per_m2": 4.77, "asymmetry": 0.21, "isotope": "91Zr", "quadrupole_coupling_size_MHz": 20.3, "highest_NQR_line_MHz": 6.03}, "O1": {"Vzz_1e21_V_per_m2": 0.57, "asymmetry": 0.07, "Vzz_axis": "along c", "isotope": "17O", "quadrupole_coupling_size_MHz": 0.355, "highest_NQR_line_MHz": 0.106}, "O2": {"Vzz_1e21_V_per_m2": 0.67, "asymmetry": 0.9, "Vzz_axis": "at 89° to its shortest bond (to Zr)", "isotope": "17O", "quadrupole_coupling_size_MHz": 0.413, "highest_NQR_line_MHz": 0.111}, "O3": {"Vzz_1e21_V_per_m2": 0.82, "asymmetry": 0.69, "Vzz_axis": "at 82° to its shortest bond (to Ce)", "isotope": "17O", "quadrupole_coupling_size_MHz": 0.508, "highest_NQR_line_MHz": 0.141}, "O4": {"Vzz_1e21_V_per_m2": 1.13, "asymmetry": 0.49, "isotope": "17O", "quadrupole_coupling_size_MHz": 0.698, "highest_NQR_line_MHz": 0.201}}}, "ground_state": {"method": "r²SCAN+U", "program": "dft", "energy_above_hull_meV_per_atom": 37, "magnetic_order": "ferromagnetic", "kind_of_order_is_decided_in_this_method": false}, "notes_on_the_results": {"notes": ["In 10²¹ V/m², Vzz comes out as +11.4 (asymmetry 0.22) at Ce1, +4.86 (asymmetry 0.56) at Ce2 and −4.69 (asymmetry 0.64) at Ce3. That isn't given as a value, since the f shell may be partly filled, and this calculation can't be relied on for which of its orbitals are filled.", "By Löwdin's projections, O2's p orbital along the axis of Vzz holds 1.63 electrons, and the two across it 1.67 each on average; O3's p orbital along the axis of Vzz holds 1.63 electrons, and the two across it 1.65 each on average; O4's p orbital along the axis of Vzz holds 1.64 electrons, and the two across it 1.66 each on average. These counts move charge from anions to cations, so they compare only between sites with like neighbours, and to about 0.03 electron. In our tests an imbalance of under 0.2 electron followed the gradient poorly.", "At Zr, a coarser mesh of k-points may change the gradient by up to a quarter, or by 0.04 × 10²¹ V/m² where it is small.", "The gradients are those of the magnetic state, whose order, uneven filling of the orbitals or slight distortion can give a site a gradient or an asymmetry that the structure's symmetry forbids. Where it makes a site's atoms differ, the largest is given. Vzz runs from +0.76 to +0.82 at O3. An NQR line leaves out the hyperfine field of that order, which would split it.", "Where the asymmetry is near 1, Vzz's sign and axis say little.", "The remaining notes are on the crystal's structure and ground state.", "The magnetic order is undecided, since the lowest states are too close to rank with confidence.", "The electrons with a U may settle in several states, and this is the lowest that a search found in this cell.", "The crystal comes out as a metal with its U, which suits insulators: a U favours moments, and an order of charges or orbitals that would open a gap can be missed."]}, "run_times": {"this_property": ["r²SCAN+U single point with electric field gradients (19 atoms, 700 k-points, spin-polarised): 48 min on 32 vCPUs (Intel Xeon).", "r²SCAN+U single point with electric field gradients (19 atoms, 336 k-points, spin-polarised): 5.0 min on 16 vCPUs (Intel Xeon).", "r²SCAN+U single point with electric field gradients, with its SCF unconverged (19 atoms, 336 k-points, spin-polarised): 15 min on 16 vCPUs (Intel Xeon).", "r²SCAN+U single point (19 atoms, 336 k-points, spin-polarised): 17 min on 16 vCPUs (Intel Xeon).", "Together these used 35 vCPU-hours."]}}